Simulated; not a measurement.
{"formula": "Cu4(NH3)(CN2)2", "space_group": "P6_3mc", "property": "phonon spectrum", "method": {"name": "harmonic phonons by finite displacements in r²SCAN", "program": "The DFT code for the forces and phonopy 4.13 for the interpolation, with our own scripts for the force constants and sums", "known_error": "In our tests of r²SCAN on insulators without moments, the highest optical frequency at Γ, without any longitudinal shift, was typically 1.3% from the measured one (91 crystals) and the entropy at 298 K 1.2% (62), with nine in ten within about 6 and 4%, but one soft polar mode was 30% too low."}, "notes": ["The force constants are from frozen waves at 4 distinct wavevectors, on a superlattice that is at least 11 Å across.", "The LO–TO splitting is from Born charges and ε∞ found by perturbation theory with r²SCAN.", "The optical frequencies at Γ are without the shift of the longitudinal modes.", "The sums over the modes are given whether or not the crystal survives to each temperature, and leave out anharmonicity and thermal expansion.", "An instability between the calculated wavevectors could be missed, as could a weak one to a uniform strain.", "The Debye temperature is that of a Debye spectrum with the same mean frequency, and can lie far from the usual one, which rests on the sound waves.", "The dispersion's lines are in the reciprocal axes of the conventional cell, and run from Γ up to the wave that doubles the primitive cell. A point with * is interpolated, which is least sure for the lowest branches, and can make a real mode imaginary. At ζ = 0 the longitudinal modes have their shift for that direction.", "The remaining notes are on the crystal's structure and ground state.", "The gap in r²SCAN is typically 20 to 30% too narrow, by our tests."], "structure": {"cell": {"a": 5.616, "c": 10.948}, "sites": [["Cu", "2b", "1/3", "2/3", 0], ["Cu", "6c", 0.1678, 0.8322, 0.4826], ["C", "2a", 0, 0, 0.1874], ["C", "2b", "1/3", "2/3", 0.2758], ["N", "2a", 0, 0, 0.0704], ["N", "2a", 0, 0, 0.296], ["N", "2b", "1/3", "2/3", 0.1681], ["N", "2b", "1/3", "2/3", 0.3927], ["N", "2b", "1/3", "2/3", 0.8228], ["H", "6c", 0.2355, 0.7645, 0.7893]], "relaxed_in": "r²SCAN", "starting_structure": "a calculated one from the Open Quantum Materials Database"}, "values": {"has_imaginary_modes": false, "highest_frequency_cm-1": 3472, "optical_frequencies_at_gamma_cm-1": [36, 36, 63, 63, 84, 87, 87, 91, 92, 93, 93, 96, 96, 115, 115, 119, 119, 135, 142, 142, 146, 168, 168, 176, 176, 182, 182, 197, 198, 198, 209, 209, 219, 296, 297, 332, 370, 407, 407, 408, 408, 434, 450, 467, 467, 473, 473, 497, 501, 614, 614, 621, 621, 654, 654, 659, 659, 703, 703, 704, 704, 1224, 1228, 1252, 1252, 1266, 1274, 1636, 1636, 1637, 1637, 2098, 2128, 2179, 2242, 3369, 3370, 3463, 3463, 3463, 3463], "highest_longitudinal_frequency_at_gamma_cm-1": 3466, "frequencies_at_zone_boundary_cm-1": {"A": [27, 27, 27, 27, 69, 69, 72, 72, 72, 72, 91, 91, 95, 95, 95, 95, 115, 115, 115, 115, 143, 143, 161, 161, 161, 161, 176, 176, 176, 176, 204, 204, 204, 204, 208, 208, 296, 296, 355, 355, 408, 408, 408, 408, 442, 442, 470, 470, 470, 470, 502, 502, 618, 618, 618, 618, 657, 657, 657, 657, 704, 704, 704, 704, 1227, 1227, 1252, 1252, 1275, 1275, 1636, 1636, 1636, 1636, 2126, 2126, 2242, 2242, 3370, 3370, 3462, 3462, 3462, 3462], "M": [48, 49, 61, 66, 66, 76, 83, 86, 86, 87, 90, 90, 93, 94, 96, 96, 98, 101, 104, 119, 125, 131, 138, 146, 159, 162, 172, 179, 180, 184, 191, 200, 204, 206, 211, 222, 301, 301, 322, 374, 414, 415, 416, 427, 449, 451, 456, 460, 463, 469, 496, 502, 614, 622, 625, 626, 652, 652, 652, 660, 704, 706, 711, 713, 1228, 1236, 1246, 1247, 1266, 1267, 1635, 1635, 1640, 1641, 2092, 2109, 2185, 2191, 3364, 3364, 3462, 3463, 3470, 3472], "L": [48, 48, 62, 62, 75, 75, 81, 81, 87, 87, 87, 87, 94, 94, 95, 95, 101, 101, 101, 101, 132, 132, 158, 158, 159, 159, 170, 170, 177, 177, 203, 203, 204, 204, 213, 213, 301, 301, 348, 348, 416, 416, 419, 419, 451, 451, 460, 460, 466, 466, 498, 498, 618, 618, 625, 625, 652, 652, 656, 656, 705, 705, 712, 712, 1232, 1232, 1246, 1246, 1266, 1266, 1635, 1635, 1640, 1640, 2102, 2102, 2188, 2188, 3364, 3364, 3462, 3462, 3471, 3471]}, "dispersion_cm-1": {"(ζ, 0, 0)": {"ζ = 0": [0, 0, 0, 36, 36, 63, 68, 84, 87, 87, 91, 92, 93, 93, 96, 96, 115, 115, 119, 130, 135, 142, 142, 146, 168, 168, 176, 176, 182, 194, 197, 198, 199, 209, 209, 219, 296, 297, 332, 370, 407, 407, 409, 409, 434, 450, 467, 469, 473, 473, 497, 501, 614, 614, 621, 623, 654, 658, 659, 659, 703, 704, 704, 718, 1224, 1228, 1252, 1252, 1266, 1274, 1636, 1636, 1637, 1637, 2098, 2128, 2179, 2242, 3369, 3370, 3462, 3462, 3462, 3466], "ζ = 1/4*": [30, 35, 42, 60, 63, 64, 74, 80, 84, 89, 90, 91, 94, 94, 96, 96, 106, 110, 119, 121, 135, 138, 139, 141, 160, 164, 174, 176, 183, 189, 194, 197, 207, 208, 211, 220, 298, 299, 327, 371, 410, 411, 412, 419, 440, 447, 465, 465, 469, 471, 496, 501, 614, 619, 622, 624, 653, 654, 657, 659, 704, 705, 707, 716, 1225, 1231, 1249, 1250, 1266, 1270, 1635, 1636, 1638, 1639, 2095, 2119, 2180, 2215, 3367, 3367, 3462, 3462, 3466, 3469], "ζ = 1/2": [48, 49, 61, 66, 66, 76, 83, 86, 86, 87, 90, 90, 93, 94, 96, 96, 98, 101, 104, 119, 125, 131, 138, 146, 159, 162, 172, 179, 180, 184, 191, 200, 204, 206, 211, 222, 301, 301, 322, 374, 414, 415, 416, 427, 449, 451, 456, 460, 463, 469, 496, 502, 614, 622, 625, 626, 652, 652, 652, 660, 704, 706, 711, 713, 1228, 1236, 1246, 1247, 1266, 1267, 1635, 1635, 1640, 1641, 2092, 2109, 2185, 2191, 3364, 3364, 3462, 3463, 3470, 3472]}, "(ζ, ζ, 0)": {"ζ = 0": [0, 0, 0, 36, 36, 63, 68, 84, 87, 87, 91, 92, 93, 93, 96, 96, 115, 115, 119, 130, 135, 142, 142, 146, 168, 168, 176, 176, 182, 194, 197, 198, 199, 209, 209, 219, 296, 297, 332, 370, 407, 407, 409, 409, 434, 450, 467, 469, 473, 473, 497, 501, 614, 614, 621, 623, 654, 658, 659, 659, 703, 704, 704, 718, 1224, 1228, 1252, 1252, 1266, 1274, 1636, 1636, 1637, 1637, 2098, 2128, 2179, 2242, 3369, 3370, 3462, 3462, 3462, 3466], "ζ = 1/3*": [50, 50, 61, 61, 77, 78, 81, 81, 89, 89, 90, 90, 93, 94, 95, 95, 103, 103, 105, 105, 121, 136, 139, 139, 163, 163, 173, 174, 174, 180, 197, 201, 201, 207, 216, 216, 302, 302, 320, 376, 416, 416, 424, 424, 449, 453, 456, 456, 465, 465, 499, 499, 620, 620, 624, 624, 651, 651, 657, 657, 707, 707, 710, 710, 1229, 1237, 1245, 1245, 1266, 1266, 1635, 1635, 1641, 1641, 2092, 2106, 2186, 2186, 3364, 3364, 3462, 3462, 3471, 3472], "ζ = 1/2": [48, 49, 61, 66, 66, 76, 83, 86, 86, 87, 90, 90, 93, 94, 96, 96, 98, 101, 104, 119, 125, 131, 138, 146, 159, 162, 172, 179, 180, 184, 191, 200, 204, 206, 211, 222, 301, 301, 322, 374, 414, 415, 416, 427, 449, 451, 456, 460, 463, 469, 496, 502, 614, 622, 625, 626, 652, 652, 652, 660, 704, 706, 711, 713, 1228, 1236, 1246, 1247, 1266, 1267, 1635, 1635, 1640, 1641, 2092, 2109, 2185, 2191, 3364, 3364, 3462, 3463, 3470, 3472]}, "(0, 0, ζ)": {"ζ = 0": [0, 0, 0, 36, 36, 63, 63, 84, 87, 87, 91, 92, 93, 93, 96, 96, 115, 115, 119, 119, 135, 142, 142, 150, 168, 168, 176, 176, 182, 182, 198, 198, 205, 209, 209, 219, 296, 297, 333, 370, 407, 407, 409, 409, 437, 450, 467, 467, 473, 473, 497, 506, 614, 614, 621, 621, 654, 654, 659, 659, 703, 703, 704, 704, 1224, 1229, 1252, 1254, 1274, 1276, 1636, 1636, 1637, 1637, 2123, 2128, 2242, 2242, 3370, 3370, 3462, 3462, 3462, 3462], "ζ = 1/4*": [15, 15, 34, 34, 40, 66, 66, 82, 82, 82, 91, 92, 94, 94, 96, 96, 114, 114, 118, 118, 137, 148, 149, 149, 167, 167, 176, 176, 179, 179, 200, 200, 205, 208, 208, 215, 296, 297, 340, 366, 407, 407, 408, 408, 438, 447, 468, 468, 472, 472, 498, 505, 615, 615, 620, 620, 655, 655, 659, 659, 703, 703, 704, 704, 1225, 1229, 1252, 1253, 1274, 1276, 1636, 1636, 1637, 1637, 2124, 2127, 2242, 2242, 3370, 3370, 3462, 3462, 3462, 3462], "ζ = 1/2": [27, 27, 27, 27, 69, 69, 72, 72, 72, 72, 91, 91, 95, 95, 95, 95, 115, 115, 115, 115, 143, 143, 161, 161, 161, 161, 176, 176, 176, 176, 204, 204, 204, 204, 208, 208, 296, 296, 355, 355, 408, 408, 408, 408, 442, 442, 470, 470, 470, 470, 502, 502, 618, 618, 618, 618, 657, 657, 657, 657, 704, 704, 704, 704, 1227, 1227, 1252, 1252, 1275, 1275, 1636, 1636, 1636, 1636, 2126, 2126, 2242, 2242, 3370, 3370, 3462, 3462, 3462, 3462]}}, "density_of_states": {"bin_width_cm-1": 200, "percent_of_modes": [37, 11, 14, 14, 0, 0, 7, 0, 5, 0, 4, 1, 0, 0, 0, 0, 2, 5]}, "mean_frequency_cm-1": 742, "mean_frequency_by_element_cm-1": {"Cu": 145, "C": 833, "N": 595, "H": 1725}, "debye_temperature_of_the_mean_frequency_K": 1424, "widest_gap_cm-1": 1122, "branch_groups": [{"branches": 36, "range_cm-1": [0, 222], "kinetic_energy_percent": {"Cu": 59, "N": 33}}, {"branches": 2, "range_cm-1": [296, 302], "kinetic_energy_percent": {"H": 99}}, {"branches": 2, "range_cm-1": [320, 376], "kinetic_energy_percent": {"N": 59, "C": 23, "Cu": 18}}, {"branches": 4, "range_cm-1": [407, 427], "kinetic_energy_percent": {"N": 64, "C": 34}}, {"branches": 6, "range_cm-1": [434, 473], "kinetic_energy_percent": {"C": 39, "N": 38, "Cu": 22}}, {"branches": 2, "range_cm-1": [496, 506], "kinetic_energy_percent": {"N": 49, "Cu": 34, "C": 13}}, {"branches": 4, "range_cm-1": [614, 626], "kinetic_energy_percent": {"N": 59, "C": 38}}, {"branches": 4, "range_cm-1": [651, 660], "kinetic_energy_percent": {"N": 57, "C": 37}}, {"branches": 4, "range_cm-1": [703, 718], "kinetic_energy_percent": {"H": 86, "N": 13}}, {"branches": 2, "range_cm-1": [1224, 1237], "kinetic_energy_percent": {"N": 84, "H": 13}}, {"branches": 2, "range_cm-1": [1245, 1254], "kinetic_energy_percent": {"H": 69, "N": 30}}, {"branches": 2, "range_cm-1": [1266, 1276], "kinetic_energy_percent": {"N": 92}}, {"branches": 4, "range_cm-1": [1635, 1641], "kinetic_energy_percent": {"H": 95}}, {"branches": 2, "range_cm-1": [2092, 2128], "kinetic_energy_percent": {"C": 68, "N": 32}}, {"branches": 2, "range_cm-1": [2179, 2242], "kinetic_energy_percent": {"C": 65, "N": 35}}, {"branches": 2, "range_cm-1": [3364, 3370], "kinetic_energy_percent": {"H": 98}}, {"branches": 4, "range_cm-1": [3462, 3472], "kinetic_energy_percent": {"H": 92}}], "zero_point_energy_meV_per_atom": 138.1, "vibrational_free_energy_meV_per_atom": {"50 K": 138, "100 K": 135, "200 K": 124, "298 K": 106, "600 K": 22, "1000 K": -136}, "vibrational_entropy_J_per_K_mol_atoms": {"50 K": 2.6, "100 K": 7.1, "200 K": 14.6, "298 K": 20.3, "600 K": 32.6, "1000 K": 43.0}, "isochoric_heat_capacity_J_per_K_mol_atoms": {"50 K": 4.6, "100 K": 8.6, "200 K": 13.0, "298 K": 15.5, "600 K": 19.3, "1000 K": 21.6}, "isochoric_specific_heat_at_298_K_J_per_g_K": 0.62, "mean_on_site_force_constant_N_per_m": {"Cu": 142, "C": 863, "N": 589, "H": 268}, "rms_displacement_along_one_axis_at_298_K_Å": {"Cu": 0.134, "C": 0.114, "N": 0.132, "H": 0.206}, "rms_displacement_along_one_axis_at_0_K_Å": {"Cu": 0.053, "C": 0.062, "N": 0.068, "H": 0.15}, "rms_displacement_by_axis_at_298_K_Å": {"Cu": {"c": 0.123, "perpendicular to c": 0.139}, "C": {"c": 0.097, "perpendicular to c": 0.122}, "N": {"c": 0.101, "perpendicular to c": 0.145}, "H": {"c": 0.186, "perpendicular to c": 0.215}}}, "ground_state": {"method": "r²SCAN", "program": "dft", "energy_above_hull_meV_per_atom": 180, "magnetic_order": "none"}, "notes_on_the_results": {"notes": ["The zone's boundary is listed only where a wave doubles the cell. The softest mode there has 82% of its kinetic energy on Cu and 14% on N, and moves the atoms mostly perpendicular to c."]}, "run_times": {"this_property": ["r²SCAN single point (28 atoms, 144 k-points): 63 s on 4 vCPUs (Intel Xeon).", "r²SCAN single point, 88 runs: from 31 s (28 atoms, 144 k-points) to 2.6 min (56 atoms, 72 k-points) on 16 vCPUs (Intel Xeon), summing to 1.9 h.", "r²SCAN DFPT permittivity and Born charges with their ground state (28 atoms, 75 k-points, further k-points of its own for the field's response): 44 s on 16 vCPUs (Intel Xeon).", "phonopy, phonon spectrum and thermal properties from given force constants (28 atoms): 6 s on 4 vCPUs (AMD EPYC).", "phonopy, phonon density of states from given force constants (28 atoms): 4 s on 4 vCPUs (AMD EPYC).", "phonopy, phonon dispersion from given force constants (28 atoms): 2 s on 4 vCPUs (AMD EPYC).", "Together these used 31 vCPU-hours."]}}